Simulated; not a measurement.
{"formula": "Cs2NaCrH6", "space_group": "P-3m1", "property": "effective masses", "method": {"name": "r²SCAN without spin–orbit coupling or phonons, as the bare bands' conductivity masses, averaged over each edge's carriers at 300 K", "program": "The DFT code and BoltzTraP2 26.3.1", "known_error": "We have no test on magnets or on bands as narrow as its holes', whose masses depend strongly on the functional, and whose real carriers often hop as small polarons."}, "notes": ["A carrier's mass is the harmonic mean over directions.", "The distance to the next band is the least at one k-point, among the states within 0.1 eV of the edge.", "The masses are averaged over magnetic domains.", "The moments are held in their order, which a real crystal may have lost at 300 K. Another order, even of nearly the same energy, can halve or double a heavy mass.", "Values are capped at 50 mₑ. A heavier mass is only rough, and the interpolation's noise can make it far too light.", "The remaining notes are on the crystal's structure and ground state.", "r²SCAN can choose the wrong magnetic order, or give one to a crystal that really has none."], "caution": "Some of these results are doubtful; see the notes after them.", "structure": {"cell": {"a": 6.353, "c": 5.611}, "sites": [["Cs", "2d", "1/3", "2/3", 0.2923], ["Na", "1a", 0, 0, 0], ["Cr", "1b", 0, 0, 0.5], ["H", "6i", 0.1294, 0.8706, 0.6837]], "relaxed_in": "r²SCAN", "starting_structure": "a calculated one from the Alexandria database"}, "values": {"electron_mass_mₑ": 1.2, "electron_density_of_states_mass_mₑ": 2.0, "effective_density_of_conduction_states_at_300_K_per_cm3": 7.1e+19, "distance_to_the_next_conduction_band_of_its_spin_eV": 0.22, "hole_mass_mₑ": "over 50", "hole_masses_by_direction_mₑ": {"in the ab plane": "over 50", "along c": "over 50"}, "hole_density_of_states_mass_mₑ": 31, "effective_density_of_valence_states_at_300_K_per_cm3": 4.4e+21, "distance_to_the_next_valence_band_of_its_spin_eV": 0.0}, "ground_state": {"method": "r²SCAN", "program": "dft", "energy_above_hull_meV_per_atom": 0, "magnetic_order": "antiferromagnetic"}, "notes_on_the_results": {"notes": ["Holes: 70 mₑ in the ab plane and over 13000 along c, with a harmonic mean of 110. Their density-of-states mass, with all bands and valleys, is 31.1 mₑ. At the edge's own wavevector, the next band of its spin lies 0.02 eV lower. Among the states within 0.1 eV of the edge, that vertical distance falls to zero.", "HSE06 puts a band edge in another valley, so the masses may differ from these.", "The magnetic cell is twice as large as the crystal's primitive cell. That folds the bands, so the next band can be the same one, brought from another wavevector.", "The remaining notes are on the crystal's structure and ground state.", "Without a U, the gap in r²SCAN of a compound with moments on an open d shell can be several times too narrow."]}, "run_times": {"this_property": ["r²SCAN single point with band energies, 5 runs (20 atoms, 144 k-points, spin-polarised): from 19 s (bands at 43 k-points) to 57 s (bands at 267 k-points) on 16 vCPUs (Intel Xeon), summing to 3.4 min.", "BoltzTraP2, band interpolation and Boltzmann transport (20 atoms, 12 bands, 549 irreducible k-points): 6 s on 4 vCPUs (AMD EPYC).", "Together these used 54 vCPU-minutes."]}}